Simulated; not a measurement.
{"formula": "Cu10Hg3Zn2Sn5S20", "space_group": "C2", "property": "effective masses", "method": {"name": "r²SCAN without spin–orbit coupling or phonons, as the bare bands' conductivity masses, averaged over each edge's carriers at 300 K", "program": "The DFT code and BoltzTraP2 26.3.1"}, "notes": ["A carrier's mass is the harmonic mean over directions.", "The distance to the next band is the least at one k-point, among the states within 0.1 eV of the edge.", "A density-of-states mass gives the effective density of states at 300 K, and can lie under the conductivity mass where a band isn't parabolic.", "The calculated cell is nearly 5 copies of a smaller one. That folds the bands, so the next band can be the same one, brought from another wavevector.", "The remaining notes are on the crystal's structure and ground state.", "r²SCAN puts Cu's and Ag's filled d levels too high, so such a compound's gap is typically 0.6 to 1.1 eV too narrow, and can close."], "caution": "Some of these results are doubtful; see the notes after them.", "structure": {"cell": {"a": 12.218, "b": 5.508, "c": 24.617, "beta": 90.49}, "sites": [["Cu", "4c", -0.0058, 0, 0.2557], ["Cu", "4c", 0.105, 0.5008, 0.6449], ["Cu", "4c", 0.0957, 0.5053, 0.1529], ["Cu", "4c", 0.1979, 0.0042, 0.0504], ["Cu", "4c", 0.202, -0.0039, 0.5485], ["Hg", "2a", 0, 0.5002, 0], ["Hg", "4c", 0.2081, 0.5016, 0.7958], ["Zn", "4c", 0.0949, -0.0017, 0.4031], ["Sn", "2b", 0, 0.4981, 0.5], ["Sn", "4c", 0.1031, 0.0024, 0.8974], ["Sn", "4c", 0.1915, 0.5002, 0.3067], ["S", "4c", 0.0408, 0.7631, 0.8196], ["S", "4c", 0.0352, 0.7576, 0.3295], ["S", "4c", 0.0581, 0.2393, 0.5754], ["S", "4c", 0.0584, 0.2447, 0.0822], ["S", "4c", 0.1274, 0.2681, 0.2284], ["S", "4c", 0.1469, 0.2398, 0.7151], ["S", "4c", 0.1564, 0.7521, 0.4755], ["S", "4c", 0.1652, 0.7648, 0.9755], ["S", "4c", 0.2351, 0.7461, 0.1217], ["S", "4c", 0.2512, 0.7362, 0.6183]], "relaxed_in": "r²SCAN", "starting_structure": "a calculated one from the Materials Project"}, "values": {"electron_mass_mₑ": 0.071, "electron_masses_by_direction_mₑ": {"at 28° from the normal to the bc plane": 0.061, "along b": 0.075, "at 2° from [10−1]": 0.078}, "electron_density_of_states_mass_mₑ": 0.054, "effective_density_of_conduction_states_at_300_K_per_cm3": 3.2e+17, "distance_to_the_next_conduction_band_eV": 0.66, "hole_mass_mₑ": 1.2, "hole_masses_by_direction_mₑ": {"along b": 1.0, "at 9° from the normal to the bc plane": 1.2, "at 9° from c": 1.7}, "hole_density_of_states_mass_mₑ": 2.2, "effective_density_of_valence_states_at_300_K_per_cm3": 8.5e+19, "distance_to_the_next_valence_band_eV": 0.0}, "ground_state": {"method": "r²SCAN", "program": "dft", "energy_above_hull_meV_per_atom": 8, "magnetic_order": "none"}, "notes_on_the_results": {"notes": ["The gap of these bands, 0.12 eV, is well under HSE06's with spin–orbit coupling, 0.86, so a light band's mass is probably too light.", "The remaining notes are on the crystal's structure and ground state.", "The ground state's band edges weren't searched for again with spin–orbit coupling, so its gap with that may be too wide."], "on_the_method": {"known_error": "These bands' gap is far from HSE06's, which our tests don't cover, and a light band's mass can then be off by a factor of two or more."}}, "run_times": {"this_property": ["r²SCAN single point with band energies, 6 runs (40 atoms, 36 k-points): from 62 s (bands at 28 k-points) to 5.0 min (bands at 320 k-points) on 16 vCPUs (AMD EPYC), summing to 21 min.", "BoltzTraP2, band interpolation and Boltzmann transport (40 atoms, 10 bands, 662 irreducible k-points): 11 s on 4 vCPUs (AMD EPYC).", "Together these used 5.5 vCPU-hours."]}}